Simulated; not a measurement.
{"formula": "Ba2PrRuO6", "space_group": "C2/m", "property": "electric field gradients and quadrupole couplings", "method": {"name": "r²SCAN", "program": "our DFT code", "known_error": "In our tests on 74 crystals, none a known magnet or with a U, 83 quadrupole couplings lay typically 10% from the measured ones, but small ones can be far off, and in four salts with nearly degenerate d orbitals Fe's Mössbauer splittings were mostly 1.6 to 3 times too large."}, "notes": ["The gradients are for atoms at rest. Vzz is the tensor's principal value of largest size. A coupling is the size of eQVzz/h, for the isotope's tabulated quadrupole moment Q (Stone, IAEA, INDC(NDS)-0833, 2021). A site's number counts its element's sites in the structure's order.", "The gradients are those of the magnetic state, whose order, uneven filling of the orbitals or slight distortion can give a site a gradient or an asymmetry that the structure's symmetry forbids. Where it makes a site's atoms differ, the largest is given. An NQR line leaves out the hyperfine field of that order, which would split it.", "Any hyperfine field from the 4f moments of Pr is left out.", "The remaining notes are on the crystal's structure and ground state.", "Pr is calculated as trivalent, with its 4f electrons held in the core, so their moment and levels are left out. Its PAW file is pslibrary's, regenerated with an added f projector that was set by agreement with VASP.", "Pr's filled 4f level can really lie above the anions' bands, and narrow the gap greatly.", "r²SCAN can choose the wrong magnetic order, or give one to a crystal that really has none."], "caution": "Some of these results are doubtful; see the notes after them.", "values": {"sites": {"Ba": {"Vzz_1e21_V_per_m2": -3.05, "asymmetry": 0.73, "isotope": "137Ba", "quadrupole_coupling_size_MHz": 17.4, "highest_NQR_line_MHz": 9.44}, "Pr": {"Vzz_1e21_V_per_m2": null}, "Ru": {"Vzz_1e21_V_per_m2": 0.32, "asymmetry": 0.15, "isotope": "101Ru", "quadrupole_coupling_size_MHz": 3.51, "highest_NQR_line_MHz": 1.05}, "O1": {"Vzz_1e21_V_per_m2": 4.96, "asymmetry": 0.2, "Vzz_axis": "towards a neighbouring Ru", "isotope": "17O", "quadrupole_coupling_size_MHz": 3.07, "highest_NQR_line_MHz": 0.914}, "O2": {"Vzz_1e21_V_per_m2": 4.8, "asymmetry": 0.1, "Vzz_axis": "towards a neighbouring Ru", "isotope": "17O", "quadrupole_coupling_size_MHz": 2.97, "highest_NQR_line_MHz": 0.89}}}, "structure": {"cell": {"a": 10.431, "b": 6.018, "c": 6.075, "beta": 125.27}, "sites": [["Ba", "4i", 0.2482, 0, 0.7453], ["Pr", "2a", 0, 0, 0], ["Ru", "2d", 0, 0.5, 0.5], ["O", "4i", 0.2731, 0, 0.2229], ["O", "8j", 0.0266, 0.2706, 0.3007]], "relaxed_in": "r²SCAN", "starting_structure": "a calculated one from the Materials Project"}, "ground_state": {"method": "r²SCAN", "program": "our DFT code", "energy_above_hull_meV_per_atom": 0, "magnetic_order_without_4f_moments": "antiferromagnetic"}, "notes_on_the_results": {"notes": ["In 10²¹ V/m², Vzz comes out as −2.02 (asymmetry 0.87) at Pr. That isn't given as a value, since the 4f electrons are frozen as a round shell, which leaves out their own gradient.", "By Löwdin's projections, O1's p orbital along the axis of Vzz holds 1.55 electrons, and the two across it 1.69 each on average; O2's p orbital along the axis of Vzz holds 1.56 electrons, and the two across it 1.69 each on average. These counts move charge from anions to cations, so they compare only between sites with like neighbours, and to about 0.03 electron. In our tests an imbalance of under 0.2 electron followed the gradient poorly.", "Where the asymmetry is near 1, Vzz's sign and axis say little.", "The remaining notes are on the crystal's structure and ground state.", "Without a U, the gap in r²SCAN of a compound with moments on an open d shell can be several times too narrow.", "The ground state leaves out spin–orbit coupling, which is strong on Ru, and can change or remove the moments, and with them the order and any gap."]}, "run_times": {"this_property": ["Our DFT code, r²SCAN single point with electric field gradients (20 atoms, 108 k-points, spin-polarised): 35 s on 16 vCPUs (AMD EPYC).", "Our DFT code, r²SCAN single point (20 atoms, 108 k-points, spin-polarised): 46 s on 16 vCPUs (AMD EPYC).", "Together these used 22 vCPU-minutes."]}}